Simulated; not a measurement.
{"title": "Solution and diffusion of Cl in amorphous Ti₃₇Al₂₇C₃₆", "host": "amorphous Ti₃₇Al₂₇C₃₆", "guest": "Cl", "method": "Plane-wave PAW DFT in VASP 6.6.1, as means over periodic cells of 100 to 120 atoms that learned potentials quenched. The learned potential PET-MAD-S 1.6 mapped the guest's sites and hops. r²SCAN chose among them, and relaxed the lowest site and the highest saddle. PBEsol and RPBE are single points on those structures, scaled to their own volumes of the host, and may themselves prefer others. The searches, relaxations and vibrations used 400 eV, the k-point (¼, ¼, ¼), Gaussian smearing of 0.15 eV and, for most elements, cheaper PAW files. The final single points used 500 eV, a shifted 2×2×2 mesh and smearing of 0.1 eV, extrapolated to none, with the files C_GW_new, Al, Cl_h, Ti_sv. Atoms were moved without spin. r²SCAN's final run was repeated from starting moments for the glass alone, and for another structure if that or a rough test of its own gained over 0.01 eV. The lower counts, and the other methods have no spin. r²SCAN favours moments, so a few μB in a cell needn't mean that the real glass is magnetic. The potential's own forces on the glass alone were subtracted from it, and we added weak springs against the glass's rearrangements, which it puts too low. Sites and tops were ranked by DFT's single points, less the potential's estimate of their further relaxation, and it also chose the steps of DFT's relaxations. The highest saddle was converged on DFT's forces, has a negative curvature along its mode, and was relaxed to both sides. The energies of the other sites and tops are r²SCAN's single points at structures that the potential relaxed, and so are too high, and can lie over the converged saddle. The chain's neighbours and jumps are all the potential's, and its sample of places is spread evenly over the potential's ranking.", "lab_check": "This sort of case hasn't been checked against measurements. For H in metallic glasses, the same calculation mostly gave barriers that were too high, by 30 to 80%, and too low a D.", "known_errors": "Six cells with H, O or F were repeated in r²SCAN in four ways: on a 3×3×3 mesh, at 600 eV with more exact PAW files, relaxed on the final settings, and in a second program (our DFT code). The activation energy of diffusion moved by at most 0.08 eV or 6%, and the solution energy by at most 0.03 eV or 14% for H, and 0.11 eV or 3% for O and F. The search can err by more. A harder map, from another seed, changed neither energy in three cells with H. In six with O or F it left the solution energy alone, and changed the activation energy by −7 to +3%, or once by −13% through a fall of the glass's own. In three with Cl it moved the solution energy by −0.9 to +0.2 eV (up to 70%), and the activation energy by −8 to +39%. Relaxing four more sites in DFT gave a lower total energy in 2 of 12 cells with O or F, by 8 and 24% of the activation energy, perhaps through falls of the glass's own. No other guest had these tests. They came before a further search, with the guest in each host atom's place, which a cell names if it had it. Between the cells of one glass, the activation energy of diffusion has a standard deviation of about 15%. The solution energy's is 0.06 eV for H in alloys and 0.2 eV in nitrides and carbides (of a typical 0.4 eV), 0.2 to 0.3 eV for N, O and F (about 10%), 0.3 to 0.4 eV for B, C and Cl (35 to 50%), and 0.2, 0.45 and 0.7 eV for He, S and Ar (about 20%). Br's is 0.7 eV, as large as its typical value. A smaller difference between two hosts may be chance.", "the_host": {"cells": "3 periodic cells with no surface, chosen from four or five for a low energy and no strong Bragg peak, though so small a cell can be partly ordered or demixed. Learned potentials quenched them from the melt (NEP89, under 1 GPa, at about 8 and 10 K/ps; PET-MAD-S 1.6 at about 200 K/ps). The learned PET-MAD-S 1.6 annealed each briefly and kept whichever of 550 or more local disturbances, swaps of unlike atoms among them, lowered it, and r²SCAN relaxed it to about zero stress, in our DFT code, which also gave its density and modulus. Such a glass can still settle further, and a deposited film can be more porous, less pure or crystalline.", "atoms_in_a_cell": {"Al": 30, "C": 40, "Ti": 40}, "density_g_cm3": 3.9, "rough_bulk_modulus_GPa": 140}, "definitions": "The guest is one added, neutral atom in a cell of fixed size. No atom is taken out, so a slow reaction with the film could end lower. Its solution energy is that of the lowest site found, over the glass and one atom's share of Cl₂ gas, in the same method. The activation energy of permeation is that of the highest saddle on the lowest chain of hops found that repeats without end, in whichever direction is easiest, from the same zero, and can be negative. That of diffusion is the difference of the two. Both are for a dilute guest that has found the lowest site, with no pores, surfaces or other guests, and none of the three includes vibrations. A chain restores the glass once in each period, so any easier way that leaves it changed, as by trading places with its atoms, is missed. Sites at which the potential shows that the glass has had a fall of its own aren't used. Where DFT still finds that the glass's moves at the site or the saddle lower it without the guest, that energy counts from the lower glass. The guest's own damage can hide such a fall, and none is taken out of the total energies of the chain and the other places. Vibrations are the guest's own, harmonic, with the host held, and at the saddle the two highest count. All three can be real there, since the unstable mode also moves the host. A zero-point term is to be added to its energy. D can be off by several orders of magnitude, and by most when cold. It's the chain's mean squared jump times the quantum harmonic rate from the lowest site over the highest saddle, with no tunnelling, no other sites filled and no other saddles. Its mean over the cells is geometric. A partial volume comes from the rise in pressure and the host's rough bulk modulus, and so does the estimated change at a relaxed volume, which isn't included in any value. Neighbours are at most 15% farther than the nearest atom, or 28% once each distance is divided by the sum of the two covalent radii. atoms_near gives the x, y and z from the guest, in Å, of the atoms within 3.4 Å. Charges are Bader's.", "means_over_the_cells": {"solution_energy_eV": {"r²SCAN": -0.95, "PBEsol": -0.93, "RPBE": -0.37}, "activation_energy_of_permeation_eV": {"r²SCAN": 1.74, "PBEsol": 1.59, "RPBE": 2.05}, "activation_energy_of_diffusion_eV": {"r²SCAN": 2.69, "PBEsol": 2.52, "RPBE": 2.42}, "zero-point_terms_eV": {"r²SCAN": {"solution_energy": 0.03, "activation_energy_of_permeation": 0.02, "activation_energy_of_diffusion": -0.01}}, "log10_of_D_in_m²_per_s": {"25 °C": {"r²SCAN": -52.4, "PBEsol": -49.6, "RPBE": -47.9, "spread": 4.5}, "100 °C": {"r²SCAN": -43.2, "PBEsol": -41.0, "RPBE": -39.6, "spread": 3.6}, "400 °C": {"r²SCAN": -27.1, "PBEsol": -25.8, "RPBE": -25.1, "spread": 2.0}}, "log10_of_the_ideal_gas's_pressure_in_bar_that_half_fills_the_lowest_site": {"25 °C": {"r²SCAN": -22.1, "PBEsol": -21.5, "RPBE": -2.5, "spread": 19.5}, "100 °C": {"r²SCAN": -15.8, "PBEsol": -15.4, "RPBE": -0.2, "spread": 15.6}, "400 °C": {"r²SCAN": -4.8, "PBEsol": -4.6, "RPBE": 3.8, "spread": 8.7}}}, "methods_agree_on_the_sign_of": {"solution_energy": true, "activation_energy_of_permeation": true}, "methods'_spread_as_a_%_of_the_activation_energy_of_diffusion": 10, "by_cell": {"cell 1": {"search": "On the potential, 220 starts, 100 shakes of the lower sites and 652 rough paths gave sites at 78 places over 1 Å apart, and 48 saddles. No saddles were found to join 17 of the paths that were refined, which count by their highest points. Of its 198 minima, 9 weren't used, as the glass there had made a move that, on the potential, also lowers it without the guest. In its further search for the lowest site, 1166 starts had the guest in a host atom's place, and that atom in a hole beside it.", "solution_energy_eV": {"r²SCAN": -1.07, "PBEsol": -1.21, "RPBE": -0.5}, "activation_energy_of_permeation_eV": {"r²SCAN": 1.7, "PBEsol": 1.61, "RPBE": 2.02}, "activation_energy_of_diffusion_eV": {"r²SCAN": 2.76, "PBEsol": 2.82, "RPBE": 2.52}, "r²SCAN": {"lowest_site": {"neighbours_Å": "Ti 2.41, Al 2.43, Ti 2.56, Ti 2.67, Ti 3.06", "charge_e": -0.96, "cell's_moment_μB": {"with_the_guest": 0.0, "glass_alone": 0.0}, "wavenumbers_per_cm": "188, 214, 275", "partial_volume_Å³": 12.5, "estimated_change_at_a_relaxed_volume_eV": -0.05, "host's_largest_move_Å": "Al 1.46", "without_the_guest": "the glass relaxes back", "atoms_near": "Ti -1.03 2.18 0.00; Al 2.42 -0.05 0.08; Ti 0.94 1.63 -1.73; Ti -1.35 -0.35 -2.28; Al -2.81 -0.13 0.02; C 2.10 -2.10 0.00; Ti 1.41 -1.85 1.98; C -1.38 1.95 -2.16; Ti 0.50 -2.86 -1.41; C -0.29 2.18 2.41; Al -0.99 -2.85 1.55"}, "highest_saddle": {"neighbours_Å": "Al 2.13, Al 2.28, Ti 2.35", "charge_e": -1.16, "cell's_moment_μB": {"with_the_guest": 0.0, "glass_alone": 0.0}, "wavenumbers_per_cm": "115, 256, 390", "partial_volume_Å³": 24.4, "estimated_change_at_a_relaxed_volume_eV": -0.18, "host's_largest_move_Å": "Al 0.98", "without_the_guest": "the glass relaxes back", "atoms_near": "Al 0.30 -1.36 1.61; Al 1.42 1.15 -1.37; Ti -1.35 -0.29 -1.90; Al -2.18 1.45 0.37; Ti -0.16 -2.96 -0.75; C -1.41 -0.88 2.68; C -3.13 -0.10 -0.48; Al -0.88 2.49 -1.79; C 1.83 -0.71 2.51; Al 1.45 1.24 2.57; Al 2.71 -1.42 -1.27; Al 3.13 -0.37 1.06"}, "total_energies_over_the_lowest_site's_on_the_searches'_settings_eV": {"an_even_sample_of_the_places": [["2 Al, 5 Ti", 0.87], ["2 Al, 4 Ti", 1.28], ["1 Al, 3 Ti", 1.96], ["2 Al, 3 Ti", 2.24], ["2 Al, 4 Ti", 2.15], ["3 Al, 2 Ti", 2.79], ["1 Al, 4 Ti", 2.55], ["3 Al, 3 Ti", 3.06], ["3 Al, 2 Ti", 3.71], ["1 C, 4 Ti", 5.44]], "one_period_of_the_chain": [{"from": "4 Al, 2 Ti", "site_eV": 2.44, "jump_Å": 2.7, "through": "2 Al, 2 Ti", "converged_saddle_eV": 2.76}, {"from": "1 Al, 3 Ti", "site_eV": 1.5, "jump_Å": 0.1, "through": "1 Al, 3 Ti", "top_eV": 1.5}, {"from": "1 Al, 3 Ti", "site_eV": 1.48, "jump_Å": 2.0, "through": "2 Al, 2 Ti", "top_eV": 2.91}, {"from": "2 Al, 3 Ti", "site_eV": 2.17, "jump_Å": 0.2, "through": "2 Al, 3 Ti", "top_eV": 2.28}, {"from": "2 Al, 3 Ti", "site_eV": 2.23, "jump_Å": 3.1, "through": "1 Al, 1 C, 3 Ti", "top_eV": 2.78}, {"from": "2 Al, 3 Ti", "site_eV": 0.69, "jump_Å": 0.2, "through": "2 Al, 3 Ti", "top_eV": 0.72}, {"from": "2 Al, 3 Ti", "site_eV": 0.72, "jump_Å": 0.2, "through": "2 Al, 3 Ti", "top_eV": 0.77}, {"from": "2 Al, 3 Ti", "site_eV": 0.81, "jump_Å": 1.6, "through": "2 Al, 5 Ti", "rough_path's_top_eV": 0.75}, {"from": "3 Al, 5 Ti", "site_eV": 0.78, "jump_Å": 0.3, "through": "3 Al, 4 Ti", "top_eV": 0.88}, {"from": "3 Al, 4 Ti", "site_eV": 0.96, "jump_Å": 3.1, "through": "2 Al, 2 Ti", "rough_path's_top_eV": 1.94}, {"from": "2 Al, 4 Ti", "site_eV": 1.36, "jump_Å": 0.5, "through": "2 Al, 4 Ti", "rough_path's_top_eV": 1.77}, {"from": "1 Al, 4 Ti", "site_eV": 1.84, "jump_Å": 0.9, "through": "1 Al, 4 Ti", "top_eV": 1.78}, {"from": "1 Al, 4 Ti", "site_eV": 0.74, "jump_Å": 0.1, "through": "1 Al, 4 Ti", "top_eV": 0.78}, {"from": "1 Al, 5 Ti", "site_eV": 0.87, "jump_Å": 0.3, "through": "1 Al, 5 Ti", "top_eV": 0.89}, {"from": "1 Al, 4 Ti", "site_eV": 0.27, "jump_Å": 0.2, "through": "1 Al, 4 Ti", "top_eV": 0.61}, {"from": "2 Al, 4 Ti", "site_eV": 0.58, "jump_Å": 2.6, "through": "2 Al, 5 Ti", "top_eV": 2.01}, {"from": "2 Al, 3 Ti", "site_eV": 1.35, "jump_Å": 2.0, "through": "2 Al, 3 Ti", "rough_path's_top_eV": 1.73}, {"from": "3 Al, 3 Ti", "site_eV": 1.59, "jump_Å": 0.1, "through": "2 Al, 3 Ti", "top_eV": 1.56}, {"from": "2 Al, 3 Ti", "site_eV": 1.57, "jump_Å": 0.1, "saddle": "none on the potential"}, {"from": "2 Al, 4 Ti", "site_eV": 1.55, "jump_Å": 0.5, "through": "2 Al, 5 Ti", "rough_path's_top_eV": 2.43}, {"from": "1 Al, 4 Ti", "site_eV": 0.93, "jump_Å": 2.0, "through": "3 Ti", "top_eV": 1.13}, {"from": "2 Al, 3 Ti", "site_eV": 0.84, "jump_Å": 0.0, "through": "2 Al, 3 Ti", "top_eV": 0.98}, {"from": "2 Al, 3 Ti", "site_eV": 1.02, "jump_Å": 0.4, "through": "3 Al, 1 C, 3 Ti", "top_eV": 2.5}, {"from": "4 Al, 1 C, 3 Ti", "site_eV": 2.49, "jump_Å": 0.9, "through": "5 Al, 3 Ti", "top_eV": 2.65}, {"from": "4 Al, 2 Ti", "site_eV": 2.59, "jump_Å": 0.0, "saddle": "none on the potential"}]}}}, "cell 2": {"search": "On the potential, 220 starts, 100 shakes of the lower sites and 416 rough paths gave sites at 91 places over 1 Å apart, and 36 saddles. No saddles were found to join 12 of the paths that were refined, which count by their highest points. In its further search for the lowest site, 1148 starts had the guest in a host atom's place, and that atom in a hole beside it.", "solution_energy_eV": {"r²SCAN": -0.61, "PBEsol": -0.47, "RPBE": 0.08}, "activation_energy_of_permeation_eV": {"r²SCAN": 1.59, "PBEsol": 1.49, "RPBE": 1.91}, "activation_energy_of_diffusion_eV": {"r²SCAN": 2.2, "PBEsol": 1.96, "RPBE": 1.82}, "r²SCAN": {"lowest_site": {"neighbours_Å": "Ti 2.46, Ti 2.54, Ti 2.57, Ti 2.75, Ti 2.95", "cell's_moment_μB": {"with_the_guest": 0.0, "glass_alone": 0.0}, "wavenumbers_per_cm": "213, 231, 259", "partial_volume_Å³": 11.1, "estimated_change_at_a_relaxed_volume_eV": -0.05, "host's_largest_move_Å": "Al 4.30", "without_the_guest": "the glass relaxes to another state, at +1.96 eV on the searches' settings", "atoms_near": "Ti -0.56 0.87 2.24; Ti 0.28 -2.09 1.41; Ti 1.57 2.03 0.04; Ti -2.46 -0.94 0.78; Ti -0.68 1.12 -2.65; C -2.58 -0.19 -1.52; C -1.09 -1.13 2.61; Al 2.00 0.29 -2.41; C 0.13 2.75 1.55; C -2.49 1.24 -1.58; C -2.70 1.06 1.51"}, "highest_saddle": {"neighbours_Å": "Al 2.35, Al 2.44, Ti 2.46, Ti 2.47, Ti 2.86", "charge_e": -1.13, "cell's_moment_μB": {"with_the_guest": 0.0, "glass_alone": 0.0}, "wavenumbers_per_cm": "198, 248, 281", "partial_volume_Å³": 19.9, "estimated_change_at_a_relaxed_volume_eV": -0.15, "host's_largest_move_Å": "Al 1.38", "without_the_guest": "the glass relaxes back", "atoms_near": "Al -1.97 -1.27 0.15; Al 0.30 2.36 -0.57; Ti 1.84 -0.23 1.61; Ti 1.83 -0.33 -1.63; Ti -1.08 1.70 2.04; Al 0.27 -2.61 1.22; C -2.33 -0.96 -1.83; C -2.96 0.96 0.57; C 1.11 1.49 2.58; Al -1.18 -1.11 2.76; C 0.38 0.39 3.20; C 3.25 -0.51 0.15; Al -0.75 -2.02 -2.52; Ti -1.46 0.93 -2.83"}, "total_energies_over_the_lowest_site's_on_the_searches'_settings_eV": {"an_even_sample_of_the_places": [["2 Al, 3 Ti", 0.44], ["1 Al, 1 C, 5 Ti", 1.28], ["2 Al, 1 Ti", 1.76], ["2 Al, 2 Ti", 1.75], ["2 Al, 4 Ti", 1.69], ["2 Al, 1 C, 3 Ti", 2.08], ["5 Al, 2 Ti", 2.36], ["1 Al, 4 Ti", 2.73], ["1 Al, 2 C, 5 Ti", 3.52], ["1 C, 5 Ti", 5.28]], "one_period_of_the_chain": [{"from": "2 Al, 4 Ti", "site_eV": 1.69, "jump_Å": 2.7, "through": "2 Al, 3 Ti", "converged_saddle_eV": 2.07}, {"from": "1 Al, 3 Ti", "site_eV": 0.59, "jump_Å": 1.5, "through": "2 Al, 2 Ti", "top_eV": 1.25}, {"from": "1 Al, 3 Ti", "site_eV": 1.16, "jump_Å": 0.9, "through": "3 Al, 1 C, 3 Ti", "top_eV": 1.37}, {"from": "3 Al, 2 Ti", "site_eV": 1.44, "jump_Å": 2.4, "through": "2 Al, 1 Ti", "top_eV": 1.42}, {"from": "2 Al, 3 Ti", "site_eV": 0.44, "jump_Å": 2.1, "through": "1 Al, 3 Ti", "top_eV": 2.28}, {"from": "3 Al, 3 Ti", "site_eV": 1.75, "jump_Å": 0.2, "saddle": "none on the potential"}, {"from": "3 Al, 3 Ti", "site_eV": 1.67, "jump_Å": 0.9, "through": "3 Al, 2 Ti", "top_eV": 1.64}, {"from": "5 Al, 2 Ti", "site_eV": 1.67, "jump_Å": 1.1, "through": "3 Al, 2 Ti", "top_eV": 1.82}, {"from": "4 Al, 1 Ti", "site_eV": 1.89, "jump_Å": 1.9, "through": "4 Al, 1 Ti", "rough_path's_top_eV": 2.03}, {"from": "3 Al", "site_eV": 1.34, "jump_Å": 0.4, "through": "5 Al", "top_eV": 1.35}, {"from": "6 Al", "site_eV": 1.38, "jump_Å": 2.0, "through": "2 Al, 1 Ti", "rough_path's_top_eV": 1.7}, {"from": "2 Al, 1 Ti", "site_eV": 1.57, "jump_Å": 0.6, "through": "2 Al, 1 Ti", "top_eV": 1.71}, {"from": "4 Al, 1 Ti", "site_eV": 1.59, "jump_Å": 1.1, "through": "4 Al, 1 Ti", "top_eV": 1.81}, {"from": "6 Al", "site_eV": 1.82, "jump_Å": 2.2, "through": "2 Al, 2 Ti", "rough_path's_top_eV": 1.82}, {"from": "2 Al, 2 Ti", "site_eV": 1.51, "jump_Å": 1.8, "through": "2 Al, 2 Ti", "top_eV": 1.93}, {"from": "3 Al, 2 Ti", "site_eV": 1.51, "jump_Å": 0.2, "saddle": "none on the potential"}, {"from": "2 Al, 2 Ti", "site_eV": 1.31, "jump_Å": 0.0, "through": "2 Al, 2 Ti", "top_eV": 1.21}, {"from": "2 Al, 2 Ti", "site_eV": 1.15, "jump_Å": 1.5, "through": "4 Al, 1 Ti", "top_eV": 1.5}, {"from": "3 Al, 1 Ti", "site_eV": 1.11, "jump_Å": 2.4, "through": "2 Al, 3 Ti", "rough_path's_top_eV": 1.83}]}}}, "cell 3": {"search": "On the potential, 220 starts, 100 shakes of the lower sites and 606 rough paths gave sites at 86 places over 1 Å apart, and 25 saddles. No saddles were found to join 6 of the paths that were refined, which count by their highest points. In its further search for the lowest site, 1138 starts had the guest in a host atom's place, and that atom in a hole beside it.", "solution_energy_eV": {"r²SCAN": -1.16, "PBEsol": -1.11, "RPBE": -0.69}, "activation_energy_of_permeation_eV": {"r²SCAN": 1.94, "PBEsol": 1.68, "RPBE": 2.24}, "activation_energy_of_diffusion_eV": {"r²SCAN": 3.1, "PBEsol": 2.79, "RPBE": 2.92}, "r²SCAN": {"lowest_site": {"neighbours_Å": "Al 2.30, Ti 2.41, Ti 2.57, Ti 2.71", "charge_e": -0.94, "cell's_moment_μB": {"with_the_guest": 0.0, "glass_alone": 0.0}, "wavenumbers_per_cm": "181, 256, 298", "partial_volume_Å³": 23.9, "estimated_change_at_a_relaxed_volume_eV": -0.05, "host's_largest_move_Å": "C 2.91", "without_the_guest": "the glass relaxes to another state, at +0.64 eV on the searches' settings, and with only some of those moves to one at -0.04", "atoms_near": "Al 1.77 -1.39 -0.49; Ti -0.83 0.35 2.24; Ti -1.54 1.44 -1.48; Ti 1.77 1.80 -1.00; C 0.47 1.75 -2.47; C -1.53 -2.65 -0.63; C 2.72 -0.03 -1.65; Ti -3.06 -1.06 0.15; Al 1.76 1.48 2.36; C -2.28 -1.24 2.15"}, "highest_saddle": {"neighbours_Å": "Al 2.22, Al 2.26, Ti 2.35, Al 2.54", "charge_e": -1.26, "cell's_moment_μB": {"with_the_guest": 0.0, "glass_alone": 0.0}, "wavenumbers_per_cm": "182, 248, 293", "partial_volume_Å³": 16.0, "estimated_change_at_a_relaxed_volume_eV": -0.09, "host's_largest_move_Å": "Al 0.79", "without_the_guest": "the glass relaxes back", "atoms_near": "Al -0.43 2.13 -0.48; Al 2.00 -1.04 -0.11; Ti -0.12 -0.22 2.34; Al 0.00 -0.11 -2.54; Al -2.37 -1.39 1.05; Al 1.59 2.23 1.31; C 1.95 0.45 2.36; Al -1.94 -1.86 -1.57; Al -2.64 0.69 -1.82; Al 0.45 -3.14 -1.16"}, "total_energies_over_the_lowest_site's_on_the_searches'_settings_eV": {"an_even_sample_of_the_places": [["3 Al, 1 Ti", 1.41], ["2 Al, 3 Ti", 2.1], ["1 Al, 1 C, 4 Ti", 2.24], ["4 Al, 1 C, 2 Ti", 2.83], ["3 Al, 2 Ti", 2.96], ["3 Al, 2 Ti", 3.35], ["2 Al, 2 C, 3 Ti", 3.41], ["3 Al, 2 Ti", 3.73], ["4 Ti", 5.17], ["1 Al, 1 C, 3 Ti", 6.01]], "one_period_of_the_chain": [{"from": "2 Al, 2 Ti", "site_eV": 2.69, "jump_Å": 2.8, "through": "3 Al, 1 Ti", "converged_saddle_eV": 3.31}, {"from": "4 Al", "site_eV": 2.42, "jump_Å": 1.7, "through": "5 Al, 1 Ti", "top_eV": 2.5}, {"from": "3 Al, 1 Ti", "site_eV": 1.18, "jump_Å": 1.8, "through": "2 Al, 1 Ti", "top_eV": 1.59}, {"from": "3 Al, 1 Ti", "site_eV": 1.39, "jump_Å": 0.5, "through": "3 Al, 2 Ti", "top_eV": 2.74}, {"from": "3 Al, 2 Ti", "site_eV": 2.24, "jump_Å": 2.3, "through": "4 Al, 2 Ti", "top_eV": 3.09}, {"from": "4 Al, 1 Ti", "site_eV": 2.5, "jump_Å": 1.6, "through": "2 Al, 2 Ti", "top_eV": 3.04}, {"from": "2 Al, 3 Ti", "site_eV": 3.24, "jump_Å": 0.6, "through": "2 Al, 3 Ti", "top_eV": 3.44}, {"from": "2 Al, 3 Ti", "site_eV": 2.81, "jump_Å": 0.6, "saddle": "none on the potential"}, {"from": "2 Ti", "site_eV": 2.68, "jump_Å": 2.1, "through": "3 Al, 1 Ti", "converged_saddle_eV": 3.26}, {"from": "2 Al, 2 Ti", "site_eV": 3.1, "jump_Å": 1.6, "through": "4 Al, 1 Ti", "top_eV": 3.2}]}}}}, "doubts": ["Some of these results are doubtful; see the notes after them."], "notes_on_the_results": {"doubts": ["In cell 2, at the lowest site one of the host's Al atoms has moved 4.3 Å, to another place. The search can miss lower sites of that sort, and the way to this one wasn't calculated.", "In cell 2, the motion across the highest saddle is chiefly that of the host's atoms, so the guest's own vibrations give a poor prefactor.", "In cell 3, some or all of the glass's moves at the lowest site lead, without the guest, to a state 0.06 eV lower in r²SCAN. That energy counts from the lower glass, and the values that rest on it are unsure by as much.", "In cell 3, at the lowest site one of the host's C atoms has moved 2.9 Å, to another place. The search can miss lower sites of that sort, and the way to this one wasn't calculated."]}, "run_times": ["r²SCAN relaxation of the glass alone, in VASP, 3 runs (110 atoms): 512 to 672 s each on 16 vCPUs (AMD EPYC, Intel Xeon).", "a map of the guest's sites and hops on the learned potential PET-MAD-S 1.6, 3 runs (111 atoms): 4,691 to 7,645 s each on 32 vCPUs (AMD EPYC).", "r²SCAN single points, relaxations and vibrations at the guest's sites, in VASP, 9 runs (111 atoms): 497 to 3,411 s each on 32 vCPUs (AMD EPYC, Intel Xeon).", "final r²SCAN single point without spin, in VASP, 13 runs (110 to 111 atoms): 600 to 1,185 s each on 32 vCPUs (AMD EPYC, Intel Xeon).", "final r²SCAN single point with spin, in VASP, 3 runs (110 atoms): 1,358 to 2,277 s each on 32 vCPUs (AMD EPYC, Intel Xeon).", "r²SCAN single points with and without spin, in VASP, 10 runs (110 to 111 atoms): 507 to 987 s each on 16 vCPUs (AMD EPYC, Intel Xeon).", "final PBEsol single point without spin, in VASP, 13 runs (110 to 111 atoms): 255 to 577 s each on 32 vCPUs (AMD EPYC, Intel Xeon).", "final RPBE single point without spin, in VASP, 13 runs (110 to 111 atoms): 309 to 738 s each on 32 vCPUs (AMD EPYC, Intel Xeon).", "r²SCAN relaxation of the glass with its guest taken out, in VASP, 23 runs (110 atoms): 407 to 1,477 s each on 16 vCPUs (AMD EPYC, Intel Xeon).", "r²SCAN single points, saddles and vibrations along the guest's chains of hops, in VASP, 3 runs (111 atoms): 7,672 to 12,094 s each on 32 vCPUs (AMD EPYC, Intel Xeon).", "the guest in the host's atoms' places, on the learned potential PET-MAD-S 1.6, 3 runs (111 atoms): 2,163 to 2,774 s each on 32 vCPUs (Intel Xeon).", "r²SCAN single points of the guest's gas or crystal, in VASP (2 atoms): 239 s on 16 vCPUs (AMD EPYC).", "PBEsol single points of the guest's gas or crystal, in VASP (2 atoms): 205 s on 16 vCPUs (AMD EPYC).", "RPBE single points of the guest's gas or crystal, in VASP (2 atoms): 205 s on 16 vCPUs (AMD EPYC)."]}